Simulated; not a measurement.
{"formula": "Cs2GaF5", "space_group": "P4/mmm", "property": "effective masses", "method": {"name": "r²SCAN without spin–orbit coupling or phonons, as the bare bands' conductivity masses, averaged over each edge's carriers at 300 K", "program": "The DFT code and BoltzTraP2 26.3.1", "known_error": "We have no test on bands as narrow as its holes', whose masses depend strongly on the functional, and whose real carriers often hop as small polarons, while in our tests the electrons' masses of 12 semiconductors were 8% off HSE06's."}, "notes": ["A carrier's mass is the harmonic mean over directions.", "The distance to the next band is the least at one k-point, among the states within 0.1 eV of the edge.", "A density-of-states mass gives the effective density of states at 300 K, and can lie under the conductivity mass where a band isn't parabolic.", "The remaining notes are on the crystal's structure and ground state.", "The gap of a halide in r²SCAN is typically 25 to 35% too narrow, by our tests."], "values": {"electron_mass_mₑ": 0.57, "electron_masses_by_direction_mₑ": {"in the ab plane": 0.54, "along c": 0.65}, "electron_density_of_states_mass_mₑ": 0.57, "effective_density_of_conduction_states_at_300_K_per_cm3": 1.1e+19, "conduction_bottom_at": "Γ", "distance_to_the_next_conduction_band_eV": 1.77, "hole_mass_mₑ": 11, "hole_masses_by_direction_mₑ": {"in the ab plane": 14, "along c": 7.3}, "hole_density_of_states_mass_mₑ": 7.1, "effective_density_of_valence_states_at_300_K_per_cm3": 4.8e+20, "valence_top_at": "M", "distance_to_the_next_valence_band_eV": 0.19}, "structure": {"cell": {"a": 6.572, "c": 3.991}, "sites": [["Cs", "2e", 0, 0.5, 0.5], ["Ga", "1a", 0, 0, 0], ["F", "1b", 0, 0, 0.5], ["F", "4j", 0.2012, 0.2012, 0]], "relaxed_in": "r²SCAN", "starting_structure": "a calculated one, made by putting other elements into a structure from the Materials Project or the Crystallography Open Database and relaxing it with the learned potential PET-OMat"}, "ground_state": {"method": "r²SCAN", "program": "dft", "energy_above_hull_meV_per_atom": 0, "magnetic_order": "none"}, "run_times": {"this_property": ["r²SCAN single point with band energies, 3 runs (8 atoms, 48 k-points): from 7 s (bands at 42 k-points) to 9 s (bands at 141 k-points) on 4 vCPUs (AMD EPYC), summing to 24 s.", "r²SCAN single point with band energies, 2 runs (8 atoms, 48 k-points, bands at 320 k-points): 6 to 7 s each on 16 vCPUs (AMD EPYC).", "BoltzTraP2, band interpolation and Boltzmann transport (8 atoms, 8 bands, 198 irreducible k-points): 6 s on 4 vCPUs (AMD EPYC).", "Together these used 5.5 vCPU-minutes."]}}